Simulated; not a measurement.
{"formula": "Gd3AsS2", "space_group": "P-3m1", "property": "magnetic ground state among collinear orders", "method": {"name": "r²SCAN", "program": "dft", "known_error": "On compounds whose moments are Gd's in our tests, it told rightly whether a magnet has a net moment or is an antiferromagnet in 74 of 88, and gave a net moment to 14 of the 68 antiferromagnets. Its competing phases and elements may have used any of our builds. Put on one zero, their energies agreed within 0.13 meV per atom in nine of ten, but about one magnetic run in fifty ended in another state."}, "notes": ["The moments are spins alone, and a site's is that within a sphere whose radius is about 0.4 of its atom's shortest bond.", "A label such as Gd1 counts that element's sites, in the structure's order.", "r²SCAN can choose the wrong magnetic order in a metal."], "caution": "Some of these results are doubtful; see the notes after them.", "values": {"magnetic_order": "antiferromagnetic", "kind_of_order_is_decided_in_this_method": true, "net_moment_μB_per_formula_unit": 0.0, "site_moments_μB": {"Gd1": [7.04, -7.04], "Gd2": [7.03, -7.03]}, "list_of_orders": [{"order": "the ground state's order (spins opposed in 1/3 of the Gd1–Gd2 pairs at 3.98 Å, 2/3 of the Gd2–Gd2 pairs at 4.04 Å, 1/3 at 4.09 Å and all of the Gd1–Gd2 pairs at 5.67 Å)", "energy_meV_per_magnetic_atom": -37}, {"order": "spins opposed in all of the Gd1–Gd2 pairs at 3.98 Å, none of the Gd2–Gd2 pairs at 4.04 Å, all at 4.09 Å and all of the Gd1–Gd2 pairs at 5.67 Å", "energy_meV_per_magnetic_atom": -32}, {"order": "spins opposed in 1/3 of the Gd1–Gd2 pairs at 3.98 Å, 2/3 of the Gd2–Gd2 pairs at 4.04 Å, 2/3 at 4.09 Å and all of the Gd1–Gd2 pairs at 5.67 Å", "energy_meV_per_magnetic_atom": -31}, {"order": "parallel spins", "energy_meV_per_magnetic_atom": 0}]}, "structure": {"cell": {"a": 4.035, "c": 9.808}, "sites": [["Gd", "1a", 0, 0, 0], ["Gd", "2d", "1/3", "2/3", 0.3287], ["As", "1b", 0, 0, 0.5], ["S", "2d", "1/3", "2/3", 0.8383]], "relaxed_in": "r²SCAN", "starting_structure": "a calculated one from the Open Quantum Materials Database"}, "ground_state": {"method": "r²SCAN", "program": "dft", "energy_above_hull_meV_per_atom": 6}, "notes_on_the_results": {"notes": ["By their coarse meshes of k-points, the list's energies can be several meV off.", "Spins are opposed in 1/3 of the Gd1–Gd2 pairs at 3.98 Å and in 2/3 of the Gd1–Gd1 pairs at 4.04 Å. The spins form alternating (011) layers, 3.3 Å apart. The pairs that S bridges at over 140° are Gd–S–Gd at 5.67 Å (179°), all opposed.", "This is the lowest state found from nine collinear starts. The list's distances and energies, per Gd, are from rougher runs with fewer k-points, on the structure relaxed from parallel spins. With the two compared states relaxed and with the full k-points, this state lies 34 meV per Gd below parallel spins. The list leaves out further states, from −23 up.", "In its magnetic order, a distortion strains the crystal by up to 0.4%, which is averaged out in the structure that is given."]}}